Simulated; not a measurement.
{"formula": "MnFe4Ir15", "space_group": "P4/mmm", "property": "band gap", "method": {"name": "HSE06, without phonons or spin–orbit coupling", "program": "dft", "known_error": "In our tests HSE06 closed several narrow gaps, of up to 0.3 eV, and an optical one of 0.75 eV. A zero can also be false where the real crystal has a lower symmetry."}, "notes": ["The remaining notes are on the crystal's structure and ground state.", "r²SCAN puts the magnetic metals Cr, Fe and Co too low in energy beside many of their compounds, so one that has been made can seem unstable, most of all where that element is among its competing phases.", "r²SCAN can give a metal moments that are too large, or that the real one lacks, and can choose the wrong order."], "structure": {"cell": {"a": 3.807, "c": 19.062}, "sites": [["Mn", "1a", 0, 0, 0], ["Fe", "2g", 0, 0, 0.2003], ["Fe", "2g", 0, 0, 0.4], ["Ir", "1c", 0.5, 0.5, 0], ["Ir", "2e", 0, 0.5, 0.5], ["Ir", "2h", 0.5, 0.5, 0.2004], ["Ir", "2h", 0.5, 0.5, 0.4], ["Ir", "4i", 0, 0.5, 0.1004], ["Ir", "4i", 0, 0.5, 0.3001]], "relaxed_in": "r²SCAN", "starting_structure": "a calculated one from the Alexandria database"}, "values": {"band_gap_eV": 0.0}, "ground_state": {"method": "r²SCAN", "program": "dft", "energy_above_hull_meV_per_atom": 26, "band_gap_eV": 0.0, "band_gap_with_spin_orbit_eV": 0.0, "magnetic_order": "antiferromagnetic"}, "run_times": {"this_property": ["HSE06 single point with band energies (40 atoms, 15 k-points, bands at 3 k-points, spin-polarised): 1.7 min on 32 vCPUs (Intel Xeon).", "HSE06 single point (40 atoms, 15 k-points, spin-polarised): 99 s on 32 vCPUs (Intel Xeon).", "Together these used 1.8 vCPU-hours."]}}